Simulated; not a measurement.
{"formula": "BaAuSb3", "space_group": "P2_1/m", "property": "Mössbauer parameters", "of": {"nucleus": "197Au"}, "method": {"name": "r²SCAN+rVV10", "program": "dft", "known_error": "Those of linear gold(I) were 11 to 38% too small, and those of square-planar gold(III) up to 1.9 mm/s off, most of all where the measured one is near zero."}, "notes": ["Spin–orbit coupling is left out, which can move the gradients at and beside Au and Sb. In our tests it moved some heavy elements' by next to nothing, and Bi's in Bi₂Se₃ by over half."], "values": {"sites": {"Au": {"isomer_shift_mm_per_s": null, "quadrupole_splitting_mm_per_s": -0.9, "Vzz_1e21_V_per_m2": -8.2, "asymmetry": 0.48, "Vzz_axis": "towards a neighbouring Sb"}}}, "structure": {"cell": {"a": 6.339, "b": 7.24, "c": 6.51, "beta": 101.78}, "sites": [["Ba", "2e", 0.2063, 0.25, 0.2186], ["Au", "2e", 0.6634, 0.25, 0.9301], ["Sb", "2e", 0.9156, 0.25, 0.6322], ["Sb", "4f", 0.3046, 0.0091, 0.7499]], "relaxed_in": "r²SCAN+rVV10", "starting_structure": "a calculated one from the Alexandria database"}, "ground_state": {"method": "r²SCAN+rVV10", "program": "dft", "energy_above_hull_meV_per_atom": 88, "magnetic_order": "none"}, "notes_on_the_results": {"notes": ["The parameters are for atoms at rest. Velocities are for the γ ray of 77.3 keV. The splitting has the sign of eQVzz, for the ground level's tabulated quadrupole moment Q of +547 mb (Stone, IAEA, INDC(NDS)-0833, 2021).", "At Au the isomer shift comes out as +1.75 mm/s.", "By Löwdin's projections in the DFT code, Au's d orbitals hold 9.64 electrons, and dxy + dx²−y² − (dxz + dyz)/2 − dz² is −0.01, with z along the axis of Vzz. These counts move charge from anions to cations, so they compare only between sites with like neighbours, and to about 0.03 electron. A positive imbalance makes Vzz more positive, but uneven p orbitals, which aren't counted, often outweigh it.", "The isomer shift is against a source in Pt, from the density at the nucleus by a straight line that is fitted to the measured shifts of 12 sites. It misses those by nearly a fifth of their range, so the shift isn't given as a value."]}, "run_times": {"this_property": ["r²SCAN+rVV10 single point with electric field gradients (10 atoms, 1,400 k-points): 2.4 min on 16 vCPUs (Intel Xeon).", "r²SCAN+rVV10 single point with electric field gradients on a coarser k-mesh as a check (10 atoms, 640 k-points): 1.7 min on 4 vCPUs (Intel Xeon).", "r²SCAN+rVV10 single point (10 atoms, 300 k-points): 22 s on 16 vCPUs (AMD EPYC).", "Together these used 51 vCPU-minutes."]}}